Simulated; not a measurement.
{"formula": "Hg3ZnS4", "space_group": "P-43m", "property": "electronic permittivity and Born charges", "method": {"name": "HSE06 perturbation theory, with the ions held, on the structure from r²SCAN+rVV10", "program": "dft", "known_error": "In our tests of HSE06 on 19 crystals without moments, the electronic permittivity was typically 2% from the measured one, and at worst 35% too low."}, "notes": ["The indices and the reflectance, at normal incidence, hold well below the gap and above the vibrations, and the polarisability is by Clausius and Mossotti's relation.", "Tensors have x along a and y in the plane of a and b, and a Born tensor is that of the atom at its site's listed position, with a row for each direction of the field.", "The structure's stability wasn't tested in HSE06.", "The values leave out spin–orbit coupling."], "caution": "Some of these results are doubtful; see the notes after them.", "values": {"electronic_permittivity": 7.11, "refractive_index": 2.67, "principal_refractive_indices": [2.667, 2.667, 2.667], "birefringence": 0.0, "reflectance_below_the_gap": 0.207, "electronic_polarisability_Å3_per_formula_unit": 30.6, "electronic_permittivity_tensor": [[7.11, 0, 0], [0, 7.11, 0], [0, 0, 7.11]], "born_charges_e": [{"site": "Hg", "mean": 2.71, "tensor": [[2.67, 0, 0], [0, 2.73, 0], [0, 0, 2.73]]}, {"site": "Zn", "mean": 2.12}, {"site": "S", "mean": -2.56, "tensor": [[-2.56, 0.04, 0.04], [0.04, -2.56, 0.04], [0.04, 0.04, -2.56]]}]}, "structure": {"cell": {"a": 5.757}, "sites": [["Hg", "3c", 0, 0.5, 0.5], ["Zn", "1a", 0, 0, 0], ["S", "4e", 0.2343, 0.2343, 0.2343]], "relaxed_in": "r²SCAN+rVV10", "starting_structure": "a calculated one from the Alexandria database"}, "ground_state": {"method": "r²SCAN+rVV10", "program": "dft", "energy_above_hull_meV_per_atom": 42, "magnetic_order": "none"}, "notes_on_the_results": {"notes": ["Where the gap without exact exchange is narrow or closed, as it is here, HSE06's electronic permittivity can be far off.", "The remaining notes are on the crystal's structure and ground state.", "In r²SCAN+rVV10, a gap as narrow as this crystal's is often half the real one, or less."]}, "run_times": {"this_property": ["HSE06 single point (8 atoms, 54 k-points): 18 s on 16 vCPUs (AMD EPYC).", "HSE06 DFPT permittivity and Born charges with their ground state (8 atoms, 54 k-points, 768-point non-uniform k-mesh for the field's response in a reduced basis, 2×2×2 k-mesh for the exact exchange in that response): 7.2 min on 32 vCPUs (AMD EPYC).", "Together these used 3.9 vCPU-hours."]}}